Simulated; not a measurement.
{"material": "amorphous Ge₁₃Ga₉Te₇₈", "family": "chalcogenide glasses", "design": {"Ge": 13, "As": 0, "Sb": 0, "Si": 0, "Ga": 9, "chalcogens": {"Te": 100}}, "nominal_atomic_percent": {"Ge": 13, "Ga": 9, "Te": 78.0}, "method": "A learned potential (a NEP fitted to r²SCAN-D3) cooled 16 melts of about 400 atoms from 1400 K at 0.5 K/ps in LAMMPS. The melts were cooled under 0.1 GPa, which was then released. The densities and neighbours are the potential's, at 300 K, over the 16 that stayed amorphous. The mean coordination counts an atom's neighbours, which lie within 1.18 times the sum of the covalent radii. The neighbours are counted in the same way. The rest are means over small cells, which the potential quenched faster. r²SCAN-D3 in the DFT code relaxed the atoms without spin, in a cell whose volume the potential had set, and HSE06 was run on the result. A gap lies between a cell's highest filled and lowest empty levels at Γ. The gap without tail states leaves about four orbitals per hundred atoms out of each band. The formation energy is from the elements' crystals, with no correction. The quench is many orders of magnitude faster than any real melt's, and the glass has no hydrogen or pores, so a deposited film may be denser or lighter. This composition may crystallise or unmix when it is really melted. In tests r²SCAN-D3 lowered the potential's resting cells by 20 to 75 meV/atom, so the potential's structures are approximate.", "check_against_measurements": {"summary": "This method's density was compared with 44 bulk chalcogenide glasses. It was 5% low on average and 12% low at worst, and a change between any two was off by 4.4% (root mean square). Between like glasses of one series it did no better than keeping the volume of an atom constant. The error follows the composition, for a reason that is unchecked. Ge–As–Se glasses with at most 25% Ge and at least 60% Se were 6 to 10% too light and GeS₂ 12%, while selenides with 33 to 40% Ge were within 2%, glasses with Ga within about 3%, and tellurides 0 to 5% too light. The number density is the same quantity over the known mean mass, so it has the same errors. No deposited film was compared, and nor was any gap, formation energy or coordination number.", "properties": {"density": {"bar": "met", "least_change_taken_as_resolved": "13%"}, "number density": {"bar": "met", "least_change_taken_as_resolved": "13%"}}}, "density_g_per_cm3": {"mean": 5.405, "standard_error": 0.006}, "atoms_per_nm3": {"mean": 28.244, "standard_error": 0.029}, "mean_coordination": {"mean": 2.64, "standard_error": 0.004}, "formation_energy_ev_per_atom": {"mean": -0.008, "standard_error": 0.005}, "r2scan_gap_ev": {"mean": 0.456, "standard_error": 0.088}, "r2scan_gap_without_tail_states_ev": {"mean": 0.969, "standard_error": 0.029}, "hse06_gap_ev": {"mean": 0.69, "standard_error": 0.111}, "hse06_gap_without_tail_states_ev": {"mean": 1.312, "standard_error": 0.034}, "each_glass_density_g_per_cm3": [5.369, 5.379, 5.409, 5.393, 5.402, 5.39, 5.406, 5.432, 5.442, 5.401, 5.396, 5.38, 5.4, 5.409, 5.445, 5.427], "neighbours": {"Ga": {"Ge": {"number": 0.016, "distance_angstrom": 2.525}, "Te": {"number": 3.983, "distance_angstrom": 2.646}}, "Ge": {"Ga": {"number": 0.011, "distance_angstrom": 2.525}, "Ge": {"number": 0.113, "distance_angstrom": 2.548}, "Te": {"number": 3.791, "distance_angstrom": 2.659}}, "Te": {"Ga": {"number": 0.46, "distance_angstrom": 2.646}, "Ge": {"number": 0.632, "distance_angstrom": 2.659}, "Te": {"number": 1.179, "distance_angstrom": 2.884}}}, "small_cells": {"asked": 6, "relaxed": 6, "with_hse06": 6, "whose_relaxation_ended_early": 0, "with_crystalline_order": 0}, "run_times": ["a learned potential's quench at 0.5 K/ps in LAMMPS, 4 melts to a run, 4 runs (400 atoms): 4,289 to 4,392 s each on 4 vCPUs (Intel Xeon).", "a learned potential's quench of 6 small cells in LAMMPS (81 atoms): 210 s on 4 vCPUs (AMD EPYC).", "r²SCAN-D3 relaxation, 6 runs (79 to 81 atoms): 322 to 779 s each on 16 vCPUs (AMD EPYC, Intel Xeon).", "r²SCAN-D3 single point, 6 runs (79 to 81 atoms): 10 to 23 s each on 16 vCPUs (AMD EPYC, Intel Xeon).", "HSE06 single point, 6 runs (79 to 81 atoms): 27 to 74 s each on 16 vCPUs (AMD EPYC, Intel Xeon)."]}